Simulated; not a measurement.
{"series": "Sn in place of Si at the interfaces of CoSi2 (fluorite)", "what_changes": "the other material or the faces that meet", "about": "These values are gathered from the members' own records, and the series may have further members that aren't given here. A pair of members is compared in the methods that have both. The methods disagree on it if two put it in opposite orders, each by more than any stated margin, and it's otherwise too close to tell if one is within that margin. Signs are counted likewise. A percentage is null where the mean size is within the margin. Agreement between methods doesn't show that they're right.", "quantities": [{"quantity": "segregation energy, in eV: the guest's lowest form at the interface less its lowest in the bulk, so negative where it's bound", "methods_and_checks": ["r²SCAN relaxations, from a learned potential's search, with the other methods as single points on those structures, scaled to their own lattices. They're at 0 K, with one guest in a small periodic cell. A guest is kept to its named sort of site, in the bulk too, though it may prefer another. In our tests on 6 cases at interfaces, twice the area moved the lowest segregation energy by 0.04 eV on average (8% of the mean size, and at most 0.11 eV), and the change in the work of separation by 0.07 eV on average (8% of the mean size, and at most 0.18 eV). Harder searches on other potentials found a form over 0.05 eV lower, in the bulk or at the interface, in none of 20 random cases, and on the faces in 4 of 20. None of those tests had a compound wire or SiO2. Too few measurements could be compared to pass or fail our segregation energies at interfaces. Against the only one, a loosely measured enthalpy at Al's interface with Al₂O₃, r²SCAN bound the guest too weakly, by 57% of the measured size."], "members": [{"member": "coincidence interface of Si-terminated CoSi2(111) with β-Si3N4(0001)", "note": "This cell is only 7.5 Å wide, so its energies depend on the coverage. ", "r²SCAN": -0.19, "PBEsol": -0.12, "RPBE": -0.14}, {"member": "coincidence interface of Si-terminated CoSi2(111) with Ru(0001)", "r²SCAN": -0.48, "PBEsol": -0.54, "RPBE": -0.55}], "agreement": {"margin": 0.05, "all methods": {"on_each_member's_sign": {"agree": 2, "disagree": 0}, "on_each_pair's_order": {"agree": 1, "disagree": 0}}, "PBEsol against r²SCAN": {"on_each_member's_sign": {"agree": 2, "disagree": 0}, "on_each_pair's_order": {"agree": 1, "disagree": 0}, "mean_difference": 0.005, "mean_absolute_difference_as_percent_of_the_mean_size": 19.4, "mean_absolute_difference_in_changes_between_members_as_percent_of_their_mean_size": 44.8}, "RPBE against r²SCAN": {"on_each_member's_sign": {"agree": 2, "disagree": 0}, "on_each_pair's_order": {"agree": 1, "disagree": 0}, "mean_difference": -0.01, "mean_absolute_difference_as_percent_of_the_mean_size": 17.9, "mean_absolute_difference_in_changes_between_members_as_percent_of_their_mean_size": 41.4}}}, {"quantity": "change in the ideal work of separation, in eV for each guest, when the interface is parted into two free faces, with the guest on the face of the wire", "methods_and_checks": ["r²SCAN relaxations, from a learned potential's search, with the other methods as single points on those structures, scaled to their own lattices. They're at 0 K, with one guest in a small periodic cell. A guest is kept to its named sort of site, in the bulk too, though it may prefer another. In our tests on 6 cases at interfaces, twice the area moved the lowest segregation energy by 0.04 eV on average (8% of the mean size, and at most 0.11 eV), and the change in the work of separation by 0.07 eV on average (8% of the mean size, and at most 0.18 eV). Harder searches on other potentials found a form over 0.05 eV lower, in the bulk or at the interface, in none of 20 random cases, and on the faces in 4 of 20. None of those tests had a compound wire or SiO2. This sort missed its lab check, of the sign of a guest's effect on adhesion. With the guest in the lowest form that counted on either face, r²SCAN (in some cases r²SCAN+rVV10) had the right sign in 12 of 13 cases where it lowers a measured adhesion, and in 6 of 11 where it raises one (3 of 11 before we found values on oxides' faces unsound, and stopped counting them). With the guest kept on the wire's face those were 9 of 13 and 9 of 11. Most of the measurements are loose, and a bare face can be far more reactive than a real one."], "members": [{"member": "coincidence interface of Si-terminated CoSi2(111) with β-Si3N4(0001)", "note": "This cell is only 7.5 Å wide, so its energies depend on the coverage. Relaxed again without the guest, the host of the form on the Si3N4 ends in another form, 0.19 eV below the clean parted cell in r²SCAN. The guest's energies there count from that host. If it takes that form only once the guest has gone, they're too high by as much. So its faces are metastable, and the value of a guest that disturbs them is unsure by up to about 0.8 eV. The bare Si3N4 is rough and soft. ", "r²SCAN": -1.69, "PBEsol": -1.68, "RPBE": -1.64}, {"member": "coincidence interface of Si-terminated CoSi2(111) with Ru(0001)", "note": "The clean CoSi2 parts more easily within itself, so this isn't where the joint would break, and its own atoms may also gain by staying on the other face.", "r²SCAN": -1.37, "PBEsol": -1.24, "RPBE": -1.21}], "agreement": {"margin": 0.05, "all methods": {"on_each_member's_sign": {"agree": 2, "disagree": 0}, "on_each_pair's_order": {"agree": 1, "disagree": 0}}, "PBEsol against r²SCAN": {"on_each_member's_sign": {"agree": 2, "disagree": 0}, "on_each_pair's_order": {"agree": 1, "disagree": 0}, "mean_difference": 0.07, "mean_absolute_difference_as_percent_of_the_mean_size": 4.6, "mean_absolute_difference_in_changes_between_members_as_percent_of_their_mean_size": 37.5}, "RPBE against r²SCAN": {"on_each_member's_sign": {"agree": 2, "disagree": 0}, "on_each_pair's_order": {"agree": 1, "disagree": 0}, "mean_difference": 0.105, "mean_absolute_difference_as_percent_of_the_mean_size": 6.9, "mean_absolute_difference_in_changes_between_members_as_percent_of_their_mean_size": 34.4}}}]}